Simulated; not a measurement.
{"formula": "ScRh3", "space_group": "Pm-3m", "property": "relaxed structure and ground state", "method": {"name": "revPBE", "program": "dft", "in_general": "The crystal is relaxed with density functional theory in a plane-wave PAW code, using revPBE, a GGA functional, with spin. DFT starts from a learned potential's guess (PET-MAD or PET-OMat) where that lies near the starting structure, and from the starting structure too where the guess goes far. A few collinear magnetic orders are tried wherever a moment survives, and the relaxation keeps the starting symmetry unless such an order lowers it. All this is at 0 K, for perfectly ordered crystals, without zero-point energy, spin–orbit coupling, a Hubbard U or long-range dispersion forces."}, "structure": {"cell": {"a": 3.947}, "sites": [["Sc", "1a", 0, 0, 0], ["Rh", "3c", 0, 0.5, 0.5]], "relaxed_in": "revPBE", "starting_structure": "a measured one from the Crystallography Open Database", "before_relaxation": {"space_group": "Pm-3m", "cell": {"a": 3.9}, "sites": [["Sc", "1a", 0, 0, 0], ["Rh", "3c", 0, 0.5, 0.5]]}}, "values": {"volume_Å3_per_atom": 15.38, "density_g_per_cm3": 9.55, "formation_energy_eV_per_atom": -0.59, "band_gap_eV": 0.0, "magnetic_order": "none"}, "measured": ["Measured at an unlisted temperature: a = 3.900 Å (Dwight et al., Acta Crystallographica 14, 75, 1961; COD 2310176). The relaxed volume is 3.7% larger."], "notes_on_the_results": {"notes": ["Relaxed ScRh₃: space group Pm-3m, 4 atoms in the primitive cell, 15.38 Å³ per atom, 9.55 g/cm³", "Neighbours: Sc has 12 Rh at 2.79 Å [cuboctahedron]. Rh has 4 Sc at 2.79 Å and 8 Rh at 2.79 Å [cuboctahedron]. The shortest Sc–Sc distance is 3.95 Å.", "Formation energy: −0.590 eV per atom, from hcp Sc (space group P6_3/mmc, ferromagnetic in revPBE, unlike the real metal) and fcc Rh (space group Fm-3m).", "Magnetism: no moments. No lower state came from starting with parallel or opposed spins.", "Band gap (revPBE): none, so it is a metal. The density of states at the Fermi level, averaged over about 0.1 eV, is 1.02 per eV per atom."]}, "run_times": {"this_calculation": ["revPBE single point, 16 runs: from 4 s (4 atoms, 500 k-points, light settings) to 27 s (8 atoms, 432 k-points, spin-polarised, light settings) on 4 vCPUs (Intel Xeon), summing to 3.2 min.", "revPBE relaxation, 2 runs (4 atoms): 9 s (686 k-points, 5 steps) and 14 s (3,456 k-points, 4 steps) on 4 vCPUs (Intel Xeon).", "revPBE single point with band energies (4 atoms, 686 k-points, bands at 140 k-points): 9 s on 4 vCPUs (Intel Xeon).", "Together these used 15 vCPU-minutes."]}}